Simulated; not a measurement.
{"formula": "SrY2Se4", "space_group": "Pnma", "property": "refractive index and optical absorption", "method": {"name": "r²SCAN+rVV10 by independent particles, moved to HSE06's gap, without excitons, local fields, phonons or spin–orbit coupling", "program": "dft", "known_error": "In our tests on 54 crystals with direct gaps over 1.2 eV, it missed the refractive index measured below the gap by 3% on average, while Abbe numbers were about a quarter too high, and absorption near the edge was often only half the measured."}, "notes": ["The onsets share the error of HSE06's gap. In our tests on 150 semiconductors to which it gave 1 to 4 eV, HSE06 missed the measured gap by 0.3 eV on average, and was up to about 1 eV too narrow in ionic ones.", "The remaining notes are on the crystal's structure and ground state.", "The gap in r²SCAN+rVV10 is typically 20 to 30% too narrow, by our tests."], "caution": "Some of these results are doubtful; see the notes after them.", "values": {"refractive_index_at_long_wavelengths": 2.48, "electronic_permittivity": 6.15, "refractive_index_at_589_nm": 2.66, "refractive_index_at_589_nm_by_polarisation": {"along a": 2.62, "along b": 2.69, "along c": 2.68}, "birefringence_at_long_wavelengths": 0.047, "birefringence_at_589_nm": 0.063, "abbe_number": null, "onset_of_direct_absorption_at_1_per_μm_eV": 2.93, "onset_above_band_gap_eV": 0.72, "onset_of_direct_absorption_at_10_per_μm_eV": 3.55, "direct_absorption_at_589_nm_per_μm": 0, "efficiency_of_an_ideal_solar_cell_0.5_μm_thick_by_direct_absorption_percent": 5.7}, "structure": {"cell": {"a": 12.524, "b": 4.127, "c": 14.901}, "sites": [["Sr", "4c", 0.2409, 0.25, 0.1648], ["Y", "4c", 0.0643, 0.25, 0.3896], ["Y", "4c", 0.0826, 0.25, 0.9017], ["Se", "4c", 0.09, 0.25, 0.5782], ["Se", "4c", 0.2939, 0.25, 0.8265], ["Se", "4c", 0.3692, 0.25, 0.5298], ["Se", "4c", 0.4747, 0.25, 0.2843]], "relaxed_in": "r²SCAN+rVV10", "starting_structure": "a calculated one from the Materials Project"}, "ground_state": {"method": "r²SCAN+rVV10", "program": "dft", "energy_above_hull_meV_per_atom": 0, "magnetic_order": "none"}, "notes_on_the_results": {"notes": ["Every transition is moved up by 0.43 eV, which makes the least direct gap 2.21 eV, as in HSE06. That is also its band gap.", "The transition across r²SCAN+rVV10's least direct gap, at Γ, is forbidden or nearly so: its Kane energy 2|p|²/m is under 0.01 eV. The first transition at that point whose mean Kane energy is 1 eV or more lies 0.90 eV higher.", "Direct absorption that is under 1 per μm, but can still matter in a thick piece, begins at the least direct gap of 2.21 eV.", "Some polarisation reaches 1 per μm at 2.73 eV, and at 3.03 eV all of them do, a spread of 0.30 eV. By axis, it is first reached at 2.93 eV along a, 3.03 eV along b and 2.73 eV along c.", "Up to 9 eV, the mean ε₂, smoothed, has peaks of 9.4 at 4.1 eV and 8.8 at 6.5 eV.", "The mean index rises by 0.1731 from 656 to 486 nm, for an Abbe number of 9.6, which doesn't count, since the crystal absorbs at or near those wavelengths.", "Sunlight (AM1.5G) offers 10.5 mA/cm² above the band gap of 2.21 eV, of which a film 500 nm thick on a mirror, with no reflection at its front, absorbs 3.3. With only the radiative loss of a perfect absorber with that gap, a film's efficiency would be 5.7%.", "Spin–orbit coupling, which is left out, narrows the band gap by 0.06 eV, and may move the onsets by as much."]}, "run_times": {"this_property": ["HSE06 single point with band energies (28 atoms, 12 k-points, bands at 3 k-points): 53 s on 32 vCPUs (Intel Xeon).", "r²SCAN+rVV10 single point with independent-particle optics, 2 runs (28 atoms, 24 k-points): 44 s (1 k-point for the optics, 111 empty bands) and 15 min (197 empty bands) on 16 vCPUs (AMD EPYC).", "Together these used 4.6 vCPU-hours."]}}